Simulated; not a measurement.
{"compound": "Sn(C8H14NS2)2(Me)2", "formula": "C18H34N2S4Sn", "g_per_mol": 525.4, "ligands_with_charges_guessed_from_their_bond_lengths": {"C8H14NS2": "CN(C(=S)[S-])C1CCCCC1, bound by 1 S", "Me": "[CH3-], bound by 1 C"}, "crystal": "The start is a measured structure (at 293 K, Normah Awang et al., 2003, doi:10.1107/S1600536803010420; COD 2202257). As it's used here, it's in Pnma and is made of molecules, with 4 C18H34N2S4Sn in a primitive cell.", "method": "Plane-wave PAW DFT in VASP 6.6.1, at 520 eV, without spin–orbit coupling. rev-vdW-DF2 relaxed the crystal, with its cell and in its starting symmetry unless a mode at Γ proved clearly unstable, and the free molecule. r²SCAN-D4, r²SCAN+rVV10 and, in all but the dearest crystals, PBE0-D4 are single points on those structures. The compound is taken to stay this crystal and to evaporate whole: melting, other crystal forms, the loss of a ligand and decomposition weren't calculated, so a value doesn't show that it can be sublimed. Each molecule is in a cube that keeps it over 9 Å from its images, with a dipole correction. The crystal's k-mesh is 2×2×1 for its energies, in a primitive cell of 8.8×12.9×20.0 Å, and repeats over at least 10.5 Å for its relaxation. PBE0's exact exchange is cut off at 7 Å in both phases. No larger or smaller molecule was tried in the vapour. Its vibrations weren't calculated, so it has no vapour pressure, and the crystal's stability is untested.", "known_errors": ["In a check against measurements, rev-vdW-DF2 met our marks for enthalpies and temperatures, but missed our mark for changes between like compounds. They're mostly halides, carbonyls, cyclopentadienyls and β-diketonates, with no amide or alkoxide. Some vibrations, single points and gases' shapes were redone after its first scores.", "On 69 measured crystals the enthalpy's mean error was 13% in rev-vdW-DF2, 13% in r²SCAN-D4, 19% in r²SCAN+rVV10 and 11% in PBE0-D4, with biases of +8%, +3%, +17% and +3%. Part of that is the measurements', as two of one compound differ by 13% on average, in the 39 that have several. In rev-vdW-DF2 the change between 92 like pairs was off by 14 kJ/mol (81% of its mean size), with the right sign in 40 of the 53 changes of 10 kJ/mol or more.", "On 29, the kelvins at which a measured pressure is reached were off by 8%, 12%, 8% and 12%, in that order of methods, and the pressures by a mean 1.0, 1.6, 1.0 and 1.7 powers of ten. For the 16 metal-organics, hypothetical packings included, log10 of the calculated pressure over the measured one averaged +1.2, +1.9, +0.1 and +2.4, and 9 M(acac)3's entropies of sublimation were 12 to 20% too high, which r²SCAN+rVV10's high enthalpies offset.", "Hypothetical packings were off by 24% in 25 enthalpies and 15% in 6 temperatures, in rev-vdW-DF2. The worst temperature, ZrBr4's, was off by -44%.", "A second DFT program, our DFT code, repeated 44 early crystals' static energies on the same structures. It differed by a mean 1.5% in r²SCAN+rVV10, but was always lower in rev-vdW-DF2: by 4 to 7% for compounds with carbon, and by up to 18% for halides.", "In small crystals, 680 eV (six tested) or finer grids (five) moved the static energies by 0.6% at most. Another 3 Å on the least vacuum and the mesh's least repeat (eleven) moved them by up to 0.3%, or 2% in SbI3. A larger cell for the vibrations moved six crystals' entropies by up to 1.6%, and their lowest optical modes by up to 7%, but in 39 whose first cell had forces of over 0.04 eV/Å it moved the entropy by up to 6%, and in 17 of those a low mode by 10 to 58%. ", "For a random 30 early molecules of over 35 atoms, a longer search of the gas's shapes, from another seed, gained at most 0.6 kJ/mol (0.3% of the static energy). "], "spin": {"net_unpaired_electrons": "0", "about": "No other spin of the crystal's own molecule was calculated."}, "sublimation": [{"change": "Sn(C8H14NS2)2(Me)2, crystal → Sn(C8H14NS2)2(Me)2, gas", "static_energy_kJ_per_mol": {"rev-vdW-DF2": 190.9, "r²SCAN-D4": 167.1, "r²SCAN+rVV10": 191.7, "PBE0-D4": 163.4, "range": "28.3 kJ/mol, 16% of their mean size"}, "enthalpy_at_298_K_kJ_per_mol_guessed_as_2RT_less": {"rev-vdW-DF2": 186.0, "r²SCAN-D4": 162.1, "r²SCAN+rVV10": 186.7, "PBE0-D4": 158.4, "range": "28.3 kJ/mol, 16% of their mean size"}}], "parts_of_the_first_static_energy_kJ_per_mol": {"parting_the_rigid_molecules_in_rev-vdW-DF2": 198.6, "their_relaxing_in_the_gas_in_rev-vdW-DF2": -7.6, "the_D4_term_of_r²SCAN-D4": 112.2, "the_D4_term_of_PBE0-D4": 186.9}, "in_rev-vdW-DF2": {"mean_bonds_Å": {"measured": {"Sn–S": 2.517, "Sn–C": 2.104}, "relaxed_crystal": {"Sn–S": 2.581, "Sn–C": 2.157}, "gas": {"Sn–S": 2.569, "Sn–C": 2.153}}, "crystal": {"density_g_per_cm3": 1.549, "short_contacts_between_molecules_Å": {"H···H": 2.05, "C···H": 2.66, "N···H": 2.59}, "space_group": "Pnma", "hall_symbol": "-P 2ac 2n", "cell_Å_and_degrees": [12.886, 19.976, 8.753, 90.0, 90.0, 90.0], "fractional_sites": "Sn 0.3470 0.2500 0.6820; S 0.4156 0.1112 0.6598; S 0.2039 0.1626 0.7346; N 0.2574 0.0340 0.7533; C 0.2915 0.0960 0.7184; C 0.1530 0.0233 0.8139; C 0.4043 0.8407 0.8200; C 0.3515 0.8552 0.6668; C 0.4553 0.9034 0.8860; C 0.2724 0.9124 0.6811; C 0.3780 0.9614 0.8972; C 0.3270 0.9751 0.7423; C 0.4272 0.2500 0.8980; C 0.3726 0.2500 0.4383; H 0.1296 0.0662 0.8841; H 0.1519 0.9779 0.8850; H 0.0957 0.0181 0.7213; H 0.3466 0.8215 0.9027; H 0.4631 0.8012 0.8059; H 0.3123 0.8101 0.6223; H 0.4113 0.8687 0.5813; H 0.5207 0.9182 0.8112; H 0.4882 0.8927 0.0000; H 0.2352 0.9229 0.5699; H 0.2102 0.8965 0.7603; H 0.3169 0.9486 0.9809; H 0.4164 0.0076 0.9371; H 0.3882 0.9894 0.6604; H 0.4033 0.2045 0.9592; H 0.5114 0.2500 0.8787; H 0.3383 0.2956 0.3898; H 0.4571 0.2500 0.4214"}, "gas": {"Sn(C8H14NS2)2(Me)2": {"search": "The learned potential OrbMol-v2 relaxed 40 shaken starts, with any groups turned, and no other isomer tried. DFT relaxed the shape that it has in the crystal's start, and the potential's lowest. They ended within 0.3 kJ/mol.", "ligand_atoms_at_bonding_distance": "Sn has 2 C and 2 S", "dipole_D": 3.72, "structure_Å": "Sn -1.418 0.314 0.084; S -1.746 2.383 2.122; S -2.814 -1.374 -1.851; S 0.772 1.061 1.200; S 0.113 -1.257 -1.252; N 0.659 2.954 3.094; N -0.999 -2.878 -3.074; C -0.061 2.209 2.223; C -1.236 -1.922 -2.146; C -0.033 3.914 3.951; C -2.123 -3.437 -3.823; C 4.786 3.478 4.302; C 2.358 -5.060 -4.727; C 4.064 2.181 4.681; C 4.354 3.965 2.916; C 1.922 -5.355 -3.289; C 2.211 -3.571 -5.054; C 2.542 2.351 4.613; C 2.833 4.146 2.837; C 0.486 -4.881 -3.035; C 0.777 -3.086 -4.811; C 2.123 2.843 3.222; C 0.351 -3.390 -3.370; C -2.323 -0.978 1.550; C -1.854 1.903 -1.301; H -0.570 4.659 3.344; H 0.703 4.422 4.585; H -0.774 3.404 4.585; H -2.646 -2.647 -4.382; H -1.746 -4.191 -4.523; H -2.850 -3.902 -3.140; H 4.551 4.258 5.052; H 5.878 3.331 4.332; H 1.735 -5.650 -5.426; H 3.400 -5.385 -4.884; H 4.360 1.853 5.690; H 4.370 1.378 3.985; H 4.671 3.227 2.156; H 4.857 4.913 2.664; H 2.004 -6.432 -3.072; H 2.603 -4.838 -2.588; H 2.904 -2.988 -4.418; H 2.502 -3.372 -6.099; H 2.030 1.398 4.831; H 2.223 3.076 5.384; H 2.529 4.961 3.520; H 2.524 4.442 1.820; H 0.198 -5.044 -1.982; H -0.208 -5.475 -3.658; H 0.098 -3.590 -5.523; H 0.693 -2.001 -4.993; H 2.426 2.073 2.494; H 1.030 -2.838 -2.700; H -1.832 -0.788 2.511; H -2.181 -2.013 1.216; H -3.392 -0.740 1.612; H -1.602 1.548 -2.307; H -1.254 2.773 -1.011; H -2.924 2.138 -1.236"}}}, "run_times": ["r²SCAN single point on a molecule, to choose its spin, in VASP (59 atoms): 112 s on 16 vCPUs (Intel Xeon).", "rev-vdW-DF2 relaxation of a crystal and its cell in VASP (236 atoms): 1,998 s on 32 vCPUs (AMD EPYC).", "single points on a crystal, up to r²SCAN+rVV10, in VASP (236 atoms): 976 s on 32 vCPUs (AMD EPYC).", "single points on a crystal, up to PBE0, in VASP (236 atoms): 6,046 s on 32 vCPUs (AMD EPYC).", "rev-vdW-DF2 single point on a molecule in its crystal's shape, in VASP (59 atoms): 249 s on 16 vCPUs (AMD EPYC).", "a search of a molecule's shapes, with the learned potential OrbMol-v2 (59 atoms): 223 s on 8 vCPUs (AMD EPYC).", "rev-vdW-DF2 relaxation of a molecule in VASP, 2 runs (59 atoms): 950 to 2,153 s each on 16 vCPUs (AMD EPYC).", "single points on a molecule, up to r²SCAN+rVV10, in VASP (59 atoms): 627 s on 16 vCPUs (AMD EPYC).", "single points on a molecule, up to PBE0, in VASP (59 atoms): 1,624 s on 16 vCPUs (AMD EPYC)."]}